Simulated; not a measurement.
{"formula": "Na2NdSmS4", "space_group": "P2/m", "property": "relaxed structure and formation energy", "method": {"name": "r²SCAN", "program": "our DFT code", "known_error": "On compounds of trivalent lanthanides with 4f in the core in our tests, it missed measured volumes by 1.5% and five formation enthalpies by 0.1 eV per atom on average. Its competing phases and elements may have used any of our builds. Put on one zero, their energies agreed within 0.13 meV per atom in nine of ten, but about one magnetic run in fifty ended in another state."}, "notes": ["A learned potential took the relaxation's first steps, and DFT finished it. No distortion of lower symmetry was looked for, except any that an order of spins or orbitals brings, so the crystal may be unstable against one.", "The hull is built from a list of measured and predicted phases of these elements, in the same method. Most of those were relaxed by a learned potential and then loosely by DFT, which in a few left the potential's cell as it was.", "A label such as Na1 counts that element's sites, in the structure's order.", "The formation energy is relative to bcc Na, double hcp Nd, rhombohedral Sm and orthorhombic S₈.", "Our list of phases has no other structure of this formula, so none was compared.", "Nd and Sm are calculated as trivalent, with their 4f electrons held in the core, so those moments and levels are left out. Their PAW files are pslibrary's, regenerated with an added f projector that was set by agreement with VASP.", "Holding 4f in the core leaves false steps in formation energy from one lanthanide to the next. The energy above the hull mostly cancels these steps. A frozen 4f shell overstates the lanthanides' contraction. In our r²SCAN tests against measured cells, insulators' volumes were typically 2% too large with Pr or Nd and 1 to 2% too small with Dy to Tm, against 0.5% too large with Y, La or Lu. Sm's empty 4f level may really lie below the conduction band, and narrow the gap.", "The gap in r²SCAN is usually too narrow, unless a real 4f level lies inside it."], "values": {"formation_energy_eV_per_atom": -2.095, "energy_above_hull_meV_per_atom": 1, "band_gap_eV": 2.54, "gap_is_direct": false, "least_direct_gap_eV": 2.56, "density_g_per_cm3": 4.04, "volume_Å3_per_atom": 24.09, "magnetic_order_without_4f_moments": "none", "dimensions_of_bonding": 3, "is_polar": false, "nearest_neighbours_Å": {"Sm–S": 2.81, "Nd–S": 2.84, "Na–S": 2.94}, "neighbours": {"Na1": "6 S (4 at 2.96 and 2 at 2.97 Å) [NaS₆ octahedron]", "Na2": "6 S at 2.94 Å [NaS₆ octahedron]", "Nd": "6 S at 2.84 Å [NdS₆ octahedron, angles 87 to 93°]", "Sm": "6 S (2 at 2.81 and 4 at 2.82 Å) [SmS₆ octahedron, angles 87 to 93°]", "S1": "1 Sm at 2.81 Å, 2 Nd at 2.84 Å and 3 Na (2 at 2.94 and 1 at 2.97 Å)", "S2": "2 Sm at 2.82 Å, 1 Nd at 2.84 Å and 3 Na (1 at 2.94 and 2 at 2.96 Å)"}, "lowest_mixture_of_other_formulas": [{"formula": "NaNdS2", "space_group": "R-3m", "share_of_atoms": 0.5, "formation_energy_eV_per_atom": -2.081, "structure_is_from": "the Materials Project"}, {"formula": "NaSmS2", "space_group": "R-3m", "share_of_atoms": 0.5, "formation_energy_eV_per_atom": -2.111, "structure_is_from": "the Materials Project"}], "energy_above_that_mixture_meV_per_atom": 1}, "structure": {"cell": {"a": 7.05, "b": 4.094, "c": 7.09, "beta": 109.59}, "sites": [["Na", "1a", 0, 0, 0], ["Na", "1f", 0, 0.5, 0.5], ["Nd", "1e", 0.5, 0.5, 0], ["Sm", "1g", 0.5, 0, 0.5], ["S", "2m", 0.2652, 0, 0.7519], ["S", "2n", 0.2667, 0.5, 0.2586]], "relaxed_in": "r²SCAN", "before_relaxation": {"source": "a calculated one from the Alexandria database", "space_group": "P2/m", "cell": {"a": 7.099, "b": 4.106, "c": 7.112, "beta": 109.48}, "sites": [["Na", "1a", 0, 0, 0], ["Na", "1f", 0, 0.5, 0.5], ["Nd", "1e", 0.5, 0.5, 0], ["Sm", "1g", 0.5, 0, 0.5], ["S", "2m", 0.2673, 0, 0.7531], ["S", "2n", 0.2686, 0.5, 0.259]]}}, "notes_on_the_results": {"notes": ["Through its 6 S, Na1 shares edges with 6 Na, 4 Nd and 2 Sm, and corners with 6 Sm. Through its 6 S, Na2 shares edges with 6 Na, 2 Nd and 4 Sm, and corners with 6 Nd. Through its 6 S, Nd shares edges with 6 Na, 2 Nd and 4 Sm, and corners with 6 Na. Through its 6 S, Sm shares edges with 6 Na, 4 Nd and 2 Sm, and corners with 6 Na.", "No moments survive from a start with parallel spins.", "The band gap is indirect, from a point near k = (0.06, 0.07, −0.19) to the zone-boundary point k = (0.5, 0.5, −0.5). The least direct gap lies at Γ. Here k is in the reciprocal axes of the conventional cell."]}, "run_times": {"relaxation_and_ground_state": ["The learned potential PET-OMat, first guess at the structure, which DFT may not use (8 atoms): 7 s on 4 vCPUs (AMD EPYC).", "Our DFT code, r²SCAN single point, 2 runs (8 atoms): 11 s (54 k-points, spin-polarised) and 24 s (224 k-points) on 4 vCPUs (Intel Xeon).", "Our DFT code, r²SCAN relaxation (8 atoms, 54 k-points, 6 steps): 15 s on 4 vCPUs (Intel Xeon).", "Our DFT code, r²SCAN single point with band energies, 2 runs (8 atoms, 54 k-points): 9 s (bands at 10 k-points) and 16 s (bands at 115 k-points) on 4 vCPUs (Intel Xeon).", "Together these used 5.5 vCPU-minutes."]}}